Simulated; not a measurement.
{"formula": "Ti4Bi2N", "space_group": "I4/mmm", "property": "a calculation that gave no result", "of": {"calculation": "the spins' linear response", "settings": {"transition": "Néel", "functional": "r2SCAN"}}, "method": {"name": "the spins' linear response, for the crystal as relaxed in r²SCAN", "program": "dft"}, "notes": ["The remaining notes are on the crystal's structure and ground state.", "r²SCAN can give a metal moments that are too large, or that the real one lacks, and can choose the wrong order."], "structure": {"cell": {"a": 4.255, "c": 14.291}, "sites": [["Ti", "4c", 0, 0.5, 0], ["Ti", "4e", 0, 0, 0.1389], ["Bi", "4e", 0, 0, 0.3502], ["N", "2a", 0, 0, 0]], "relaxed_in": "r²SCAN", "starting_structure": "a calculated one from the Alexandria database"}, "ground_state": {"method": "r²SCAN", "program": "dft", "energy_above_hull_meV_per_atom": 68, "magnetic_order": "antiferromagnetic"}, "notes_on_the_results": {"notes": ["The calculation in r²SCAN gave no ordering temperature. The response couldn't be completed, as happens where a moment dies on the finer mesh or the state is unstable, so there are no values."]}, "run_times": {"this_calculation": ["r²SCAN single point (14 atoms, 64 k-points, spin-polarised, light settings): 34 s on 4 vCPUs (Intel Xeon).", "r²SCAN single point with exchange couplings, stopped by an error (14 atoms, 432 k-points, spin-polarised): 12 min on 16 vCPUs (Intel Xeon).", "Together these used 3.3 vCPU-hours."]}}